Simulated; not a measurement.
{"formula": "MoRu2", "space_group": "C2/m", "property": "plasma frequency and Fermi velocity", "method": {"name": "r²SCAN", "program": "The DFT code and BoltzTraP2 26.3.1", "known_error": "In our tests on 28 metals, its plasma frequencies missed the measured ones by 13% in the median and were mostly too high, most of all in the magnets Fe and FeSn, at 1.7 and 2.6 times the measured."}, "notes": ["BoltzTraP2 interpolated the bands from 1828 irreducible k-points. The sums over the Fermi surface are at 300 K, without spin–orbit coupling. The plasma frequency is Drude's, unscreened. All electrons are taken to have one mean free path λ, which isn't calculated. Correlations that make electrons heavier are left out."], "structure": {"cell": {"a": 9.966, "b": 2.728, "c": 6.459, "beta": 104.04}, "sites": [["Mo", "4i", 0.0326, 0, 0.2999], ["Ru", "4i", 0.3037, 0, 0.3636], ["Ru", "4i", 0.3572, 0, 0.975]], "relaxed_in": "r²SCAN", "starting_structure": "a calculated one from the Alexandria database"}, "values": {"plasma_frequency_eV": 5.55, "rms_fermi_velocity_1e5_m_per_s": 4.74, "resistivity_times_mean_free_path_1e-16_ohm_m2": 8.12, "lowest_plasma_frequency_eV": 4.98, "highest_plasma_frequency_eV": 6.33, "resistivity_times_mean_free_path_along_best_axis_1e-16_ohm_m2": 6.41, "resistivity_times_mean_free_path_along_worst_axis_1e-16_ohm_m2": 10.3}, "ground_state": {"method": "r²SCAN", "program": "dft", "energy_above_hull_meV_per_atom": 53, "magnetic_order": "none"}, "notes_on_the_results": {"notes": ["The plasma frequency is 6.33 eV along b, 5.25 at 18° from [10−1] and 4.98 at 7° from [101], with a root mean square of 5.55. On their own k-mesh, these sums have 0.75 states per eV and atom at the Fermi level.", "The resistivity times λ is 6.41 × 10⁻¹⁶ Ω m² along b, 8.62 at 6° from [10−1] and 10.3 at 19° from [101], with a harmonic mean of 8.12."]}, "run_times": {"this_property": ["r²SCAN single point with band energies, 6 runs (6 atoms, 540 k-points): from 10 s (bands at 262 k-points) to 41 s (bands at 914 k-points) on 4 vCPUs (Intel Xeon), summing to 2.5 min.", "BoltzTraP2, band interpolation and Boltzmann transport, 3 runs (6 atoms, 10 bands): from 8 s (262 irreducible k-points) to 19 s (1,828 irreducible k-points) on 4 vCPUs (AMD EPYC), summing to 37 s.", "Together these used 12 vCPU-minutes."]}}